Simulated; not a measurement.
{"formula": "BaCrS2", "space_group": "P4/nmm", "property": "altermagnetism and spin splitting", "method": {"name": "r²SCAN", "program": "dft", "known_error": "Its classing of a given order agreed with a second analysis for all 137 antiferromagnets in our tests, so it is as sure as the calculated order and structure."}, "notes": ["These values belong to the calculated collinear order, which may well not be the real one, and another order would have others.", "The remaining notes are on the crystal's structure and ground state.", "r²SCAN can give a metal moments that are too large, or that the real one lacks, and can choose the wrong order.", "r²SCAN puts the magnetic metals Cr, Fe and Co too low in energy beside many of their compounds, so this crystal's energy above the hull may be too high."], "caution": "The crystal's structure or ground state is in some doubt; see the notes after the results.", "values": {"is_altermagnet": false, "largest_spin_moment_within_a_sphere_μB": 3.31}, "structure": {"origin_choice": 2, "cell": {"a": 4.616, "c": 9.154}, "sites": [["Ba", "2c", 0.25, 0.25, 0.3114], ["Cr", "2c", 0.25, 0.25, 0.916], ["S", "2a", 0.75, 0.25, 0], ["S", "2c", 0.25, 0.25, 0.6513]], "relaxed_in": "r²SCAN", "starting_structure": "a calculated one from the Alexandria database"}, "ground_state": {"method": "r²SCAN", "program": "dft", "energy_above_hull_meV_per_atom": 14, "magnetic_order": "antiferromagnetic", "kind_of_order_is_decided_in_this_method": false}, "notes_on_the_results": {"notes": ["In the calculated order, spins are parallel out to 7.46 Å, and opposed in all of the Cr–Cr pairs at 8.29 Å and in all at 9.15 Å. The real crystal's pattern can be another.", "It isn't an altermagnet, since a translation takes one spin's atoms to the other's, which makes the two spins' bands the same at every k-point. None of the orders that were searched is one.", "The remaining notes are on the crystal's structure and ground state.", "The magnetic order is undecided, since the lowest states are too close to rank with confidence.", "The Cr ions lie on a symmetry axis and, by a rough count from the net moment, may have their d level partly filled, and no run started from a Jahn–Teller distortion that alternates from ion to ion. So r²SCAN could have missed a gap that needs such a distortion, or an order of the orbitals or charges.", "The ground state's bands, in r²SCAN, touch or overlap only slightly, and that functional can close a real gap."]}}